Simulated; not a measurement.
{"formula": "Sr3Co2Ga3", "space_group": "C2/m", "property": "magnetic ground state among collinear orders", "method": {"name": "r²SCAN", "program": "dft", "known_error": "On metals of V to Ni other than oxides and halides in our tests, it told rightly whether a magnet has a net moment or is an antiferromagnet in 82 of 96, made strong magnets' net moments 14% too large on average, and gave moments to 13 of 22 that have no magnetic order. Its competing phases and elements may have used any of our builds. Put on one zero, their energies agreed within 0.13 meV per atom in nine of ten, but about one magnetic run in fifty ended in another state."}, "notes": ["The moments are spins alone, and a site's is that within a sphere whose radius is about 0.4 of its atom's shortest bond.", "A label such as Sr2 counts that element's sites, in the structure's order.", "r²SCAN puts the magnetic metals Cr, Fe and Co too low in energy beside many of their compounds, so one that has been made can seem unstable, most of all where that element is among its competing phases.", "Plain r²SCAN's moments in the antiferromagnetic metals that we tested were about right where the measured ones are large, but 1 to 2 μB too high where those are about 2 μB or less. Plain r²SCAN also gives moments, small or large, to many metals that have no magnetic order."], "caution": "Some of these results are doubtful; see the notes after them.", "structure": {"cell": {"a": 17.95, "b": 3.968, "c": 5.606, "beta": 99.12}, "sites": [["Sr", "2a", 0, 0, 0], ["Sr", "4i", 0.1536, 0, 0.5599], ["Co", "4i", 0.2258, 0, 0.061], ["Ga", "2d", 0, 0.5, 0.5], ["Ga", "4i", 0.351, 0, 0.9325]], "relaxed_in": "r²SCAN", "starting_structure": "a calculated one from the Alexandria database"}, "values": {"magnetic_order": "antiferromagnetic", "kind_of_order_is_decided_in_this_method": true, "net_moment_μB_per_formula_unit": 0.0, "site_moments_μB": {"Sr2": [0.03, -0.03], "Co": [1.5, -1.5], "Ga2": [0.03, -0.03]}, "list_of_orders": [{"order": "the ground state's order (spins opposed in none of the Co–Co pairs at 2.29 Å, none at 5.24 Å and all at 8.10 Å)", "energy_meV_per_magnetic_atom": -9.8}, {"order": "spins opposed in none of the Co–Co pairs at 2.29 Å, all at 5.24 Å and none at 8.10 Å", "energy_meV_per_magnetic_atom": -1.2}, {"order": "parallel spins", "energy_meV_per_magnetic_atom": 0}, {"order": "spins opposed in none of the Co–Co pairs at 2.29 Å, all at 5.24 Å and all at 8.10 Å", "energy_meV_per_magnetic_atom": 7.6}, {"order": "spins opposed in all of the Co–Co pairs at 2.29 Å, all at 5.24 Å and all at 8.10 Å", "energy_meV_per_magnetic_atom": 158}]}, "ground_state": {"method": "r²SCAN", "program": "dft", "energy_above_hull_meV_per_atom": 162}, "notes_on_the_results": {"notes": ["By their coarse meshes of k-points, the list's energies can be several meV off.", "Spins are parallel out to 7.94 Å, and opposed in all of the Co–Co pairs at 8.03 Å and in none at 8.80 Å. The spins form alternating (101) layers, 2.5 Å apart.", "This is the lowest state found from 13 collinear starts. The list's distances and energies, per Co, are from rougher runs with fewer k-points, on the structure relaxed from parallel spins. With the two compared states relaxed and with the full k-points, this state lies 12.5 meV per Co below parallel spins. The list leaves out further states, from +81 up."]}}